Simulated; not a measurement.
{"formula": "BSeF", "space_group": "P2_1/m", "property": "band gap", "method": {"name": "HSE06, without phonons or spin–orbit coupling, but for the values that name the coupling", "program": "dft", "known_error": "In our tests on 150 semiconductors to which it gave 1 to 4 eV, HSE06 missed the measured gap by 0.3 eV on average, and was up to about 1 eV too narrow in ionic ones."}, "notes": ["HSE06's band edges were sought on its k-mesh, at points where the ground state's bands lie at or near their edges, and where its own levels pointed to a narrower gap. So a place that symmetry doesn't fix is usually taken from those bands, and is only rough.", "In our tests on 16 gaps under 4 eV, HSE06 with the coupling was 0.2 eV narrower than measured on average, and it can be 1 eV narrower in an ionic crystal.", "Coordinates of k are in the reciprocal axes of the conventional cell."], "values": {"band_gap_eV": 3.05, "gap_type": "indirect", "valence_top_at": "near k = (0, 0.07, 0)", "conduction_bottom_at": "zone-boundary point k = (0.5, 0, 0)", "least_direct_gap_eV": 3.15, "least_direct_gap_at": "zone-boundary point k = (0.5, 0, −0.5)", "band_gap_with_spin_orbit_eV": 2.96}, "structure": {"cell": {"a": 5.364, "b": 3.268, "c": 6.211, "beta": 113.66}, "sites": [["B", "2e", 0.0224, 0.25, 0.3314], ["Se", "2e", 0.2379, 0.25, 0.7073], ["F", "2e", 0.1719, 0.25, 0.2037]], "relaxed_in": "r²SCAN+rVV10", "starting_structure": "a calculated one from the Alexandria database"}, "ground_state": {"method": "r²SCAN+rVV10", "program": "dft", "energy_above_hull_meV_per_atom": 91, "band_gap_eV": 2.35, "magnetic_order": "none"}, "notes_on_the_results": {"notes": ["The gap with spin–orbit coupling is HSE06's, less the 0.09 eV that the coupling takes from the gap in r²SCAN on this structure."]}, "run_times": {"this_property": ["HSE06 single point with band energies (6 atoms, 96 k-points, bands at 2 k-points): 12 s on 16 vCPUs (Intel Xeon).", "r²SCAN single point, 2 runs (6 atoms): 8 s (96 k-points) and 8 s (360 k-points) on 4 vCPUs (Intel Xeon).", "r²SCAN single point with band energies, 2 runs (6 atoms, 96 k-points): 9 s (bands at 29 k-points) and 11 s (bands at 185 k-points) on 4 vCPUs (Intel Xeon).", "r²SCAN+SOC single point with band energies (6 atoms, 96 k-points, with a search for the band edges over many further k-points): 5 s on 16 vCPUs (Intel Xeon).", "Together these used 6.9 vCPU-minutes.", "Of these, the runs added for a study of the band edges with spin–orbit coupling (methods run: r²SCAN, r²SCAN+SOC) used 3.7 vCPU-minutes.", "A calculation may also rest on runs that weren't added for it."]}}